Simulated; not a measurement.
{"formula": "Sc3AlC3", "space_group": "Pnma", "property": "Bader charges", "method": {"name": "r²SCAN, with Bader's analysis of the density", "program": "our DFT code", "known_error": "In our tests on over 100 crystals, our DFT code's and VASP's mean charges of an element differed by 0.01 e in the median, and by about 0.3 e at most, in perchlorates, where our DFT code's match a calculation with all the electrons."}, "notes": ["Sites are numbered by element in the order of the structure's list, and are given only where an element's atoms differ by 0.05 e or more.", "A Bader charge is not an oxidation state: in a salt it's usually smaller, and in an alloy it also counts how the atoms share the space.", "Our own script averages the atoms' charges, and gives any maximum of the density on a bond between two like atoms of a non-metal or metalloid to those atoms.", "The remaining notes are on the crystal's structure and ground state.", "In an intermetallic compound, boride, carbide or silicide of a transition metal, the gap in r²SCAN can be too wide as well as too narrow."], "values": {"mean_charges_e": {"Sc": 1.7, "Al": 2.28, "C": -2.46}, "charges_of_unlike_sites_e": {"C1": -2.65, "C2": -2.43, "C3": -2.31}, "mean_basin_volumes_Å3": {"Sc": 9.9, "Al": 4.6, "C": 18.4}}, "structure": {"cell": {"a": 9.892, "b": 3.295, "c": 10.97}, "sites": [["Sc", "4c", 0.0839, 0.25, 0.0899], ["Sc", "4c", 0.2802, 0.25, 0.3022], ["Sc", "4c", 0.3645, 0.25, 0.0194], ["Al", "4c", 0.0186, 0.25, 0.7034], ["C", "4c", 0.0628, 0.25, 0.3721], ["C", "4c", 0.0769, 0.25, 0.8822], ["C", "4c", 0.2307, 0.25, 0.6389]], "relaxed_in": "r²SCAN", "starting_structure": "a calculated one from the Alexandria database"}, "ground_state": {"method": "r²SCAN", "program": "our DFT code", "energy_above_hull_meV_per_atom": 22, "magnetic_order": "none"}, "run_times": {"this_property": ["Our DFT code, r²SCAN single point with Bader charges (28 atoms, 108 k-points): 15 s on 16 vCPUs (Intel Xeon)."]}}